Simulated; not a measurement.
{"formula": "TiCrAg", "space_group": "P4/nmm", "property": "altermagnetism and spin splitting", "method": {"name": "r²SCAN", "program": "dft", "known_error": "Its classing of a given order agreed with a second analysis for all 137 antiferromagnets in our tests, so it is as sure as the calculated order and structure."}, "notes": ["In the calculated order, spins are opposed in all of the Cr–Cr pairs at 2.50 Å and in none at 2.92 Å. The real crystal's pattern can be another.", "The remaining notes are on the crystal's structure and ground state.", "r²SCAN puts the magnetic metals Cr, Fe and Co too low in energy beside many of their compounds, so one that has been made can seem unstable, most of all where that element is among its competing phases.", "r²SCAN can give a metal moments that are too large, or that the real one lacks, and can choose the wrong order."], "values": {"is_altermagnet": false, "largest_spin_moment_within_a_sphere_μB": 2.27}, "structure": {"origin_choice": 2, "cell": {"a": 2.924, "c": 11.03}, "sites": [["Ti", "2c", 0.25, 0.25, 0.2195], ["Cr", "2c", 0.25, 0.25, 0.9361], ["Ag", "2c", 0.25, 0.25, 0.5929]], "relaxed_in": "r²SCAN", "starting_structure": "a calculated one from the Alexandria database"}, "ground_state": {"method": "r²SCAN", "program": "dft", "energy_above_hull_meV_per_atom": 46, "magnetic_order": "antiferromagnetic"}, "notes_on_the_results": {"notes": ["It isn't an altermagnet, since an inversion takes one spin's atoms to the other's, which makes the two spins' bands the same at every k-point. None of the orders that were searched is one."]}}